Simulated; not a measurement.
{"formula": "SiS2", "space_group": "Ibam", "property": "band gap", "method": {"name": "HSE06, without phonons or spin–orbit coupling, but for the values that name the coupling", "program": "dft", "known_error": "In our tests on 150 semiconductors to which it gave 1 to 4 eV, HSE06 missed the measured gap by 0.3 eV on average, and was up to about 1 eV too narrow in ionic ones."}, "notes": ["HSE06's band edges were sought on its k-mesh, at points where the ground state's bands lie at or near their edges, and where its own levels pointed to a narrower gap. So a place that symmetry doesn't fix is usually taken from those bands, and is only rough.", "Coordinates of k are in the reciprocal axes of the conventional cell.", "The remaining notes are on the crystal's structure and ground state.", "The crystal lies 7 meV per atom above another structure of this formula, one from the Materials Project in space group P2_1/c, whose strongest bonds, judged by their lengths, form layers.", "A real form can lie above another if it is made at high pressure or temperature. DFT can also misrank two forms, as r²SCAN puts rutile above anatase, and hcp Co above bcc."], "values": {"band_gap_eV": 3.84, "gap_type": "indirect", "valence_top_at": "near k = (0.55, 0, 0)", "conduction_bottom_at": "near k = (0, 1, 0.17)", "least_direct_gap_eV": 4.21, "least_direct_gap_at": "zone-boundary point k = (0, 1, 0)", "band_gap_with_spin_orbit_eV": 3.84}, "structure": {"cell": {"a": 5.538, "b": 9.543, "c": 5.524}, "sites": [["Si", "4a", 0, 0, 0.25], ["S", "8j", 0.2109, 0.1184, 0]], "relaxed_in": "r²SCAN+rVV10", "starting_structure": "a measured one from the Crystallography Open Database"}, "ground_state": {"method": "r²SCAN+rVV10", "program": "dft", "energy_above_hull_meV_per_atom": 7, "band_gap_eV": 3.09, "magnetic_order": "none"}, "notes_on_the_results": {"notes": ["Spin–orbit coupling doesn't change the gap in r²SCAN on this structure, and so is taken not to change HSE06's."]}, "run_times": {"this_property": ["HSE06 single point with band energies (6 atoms, 32 k-points, bands at 2 k-points): 12 s on 16 vCPUs (AMD EPYC).", "r²SCAN single point, 2 runs (6 atoms): 3 s (72 k-points) and 6 s (245 k-points) on 4 vCPUs (AMD EPYC).", "r²SCAN single point with band energies, 2 runs (6 atoms, 72 k-points): 5 s (bands at 18 k-points) and 7 s (bands at 97 k-points) on 4 vCPUs.", "r²SCAN+SOC single point with band energies (6 atoms, 72 k-points, with a search for the band edges): 31 s on 16 vCPUs (AMD EPYC).", "Together these used 13 vCPU-minutes.", "Of these, the runs added for a study of the band edges with spin–orbit coupling used 9.7 vCPU-minutes."]}}